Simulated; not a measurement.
{"title": "A matched pair for the selective deposition of Mo: Mo(C₆H₆)₂, with no inhibitor, on Mo(110) and on SiO₂", "precursor": "Mo(C₆H₆)₂ [bis(benzene)molybdenum]", "co-reactant": "H₂ [hydrogen]", "series": ["Selective deposition: Mo(C₆H₆)₂ [bis(benzene)molybdenum], with no inhibitor, on two surfaces. The first is each member in turn, and the second is amorphous SiO₂ with 4.1 OH per nm²", "Selective deposition: each precursor, with no inhibitor, on two surfaces. The first is bare Mo(110), and the second is amorphous SiO₂ with 4.1 OH per nm²", "Selective deposition: Mo(C₆H₆)₂ [bis(benzene)molybdenum], with no inhibitor, on two surfaces. The first is bare Mo(110), and the second is each member in turn"], "method": "Plane-wave PAW DFT, on periodic slabs. Learned potentials quenched any glass and proposed the poses and paths, and r²SCAN+rVV10 refined the lowest, so it gives the structures, bond lengths and charges. The other functionals' energies are single points on those structures, with hybrids only where the slab has a gap. A lower pose or path may exist, and only a few sorts of first reaction were searched.", "known_errors": "Such calculations failed our test of whether they predict a measured selectivity. A kinetic rule, which we fixed beforehand, turned their energies into a call of growth on one surface, on the other, or with no selectivity. It was right for 22 of 50 published cases (44%), where always saying “no selectivity” is right for 25. Of the 25 selective cases it got 6 and had 3 backwards, and it called 9 of the other 25 selective. Where all the functionals agreed it was right for 19 of 38. On 24 further cases it got 11, as does that same guess. This tests the slabs, the energies and that rule together, and says nothing of any one energy's accuracy. The simpler comparisons of rates that are given here weren't tested themselves, and neither they nor the methods' agreement should be read as a forecast of whether or where a film grows. Each surface is one small, ideal patch, which is taken to stay as it is. A rate is that of the most reactive site that was found, however scarce, so a face with few such sites can seem as reactive as one with many. Steps, grain boundaries, dirt, later reactions, the precursor's decomposition in the gas and the growth of nuclei are left out, so a ratio of first steps' rates isn't a film's selectivity. This method's transition states missed our check against measurements: r²SCAN+rVV10 put 18 of 19, mostly of small molecules on silicon and metals, lower against the gas than experiments do, and was off by 0.38 eV on average (76% of their mean size, or 3.7 decades in a rate at 250 °C), and rev-vdW-DF2 by 0.30 eV (59%). A second check judged r²SCAN+rVV10's mean errors by pass marks that we fixed beforehand. Its measurements are mostly of small molecules, and its desorptions mostly of weakly bound ones, near 200 K. The 55 free-energy barriers to desorption from metals were 22% off, mostly too high, which passes, but is no better than guessing one value for all (rev-vdW-DF2 was 30% off, mostly too low, and misses). Without Au and Ag r²SCAN+rVV10's error is 32%, which would miss. The 31 on bare oxides and graphite were 18% off, which passes (rev-vdW-DF2 was 29% off, and misses). The 20 prefactors of desorption were 1.5 decades off, mostly too high, which only just passes, but is no better than guessing one value for all. The 16 free-energy barriers to a first reaction on metals were 26% off, mostly too low, which misses (rev-vdW-DF2 was 26% off, mostly too low, and misses). The 14 free-energy barriers to a layer's decomposition on metals were 51% off, mostly too high, which misses, and is no better than guessing one value for all (rev-vdW-DF2 was 50% off, and misses). The worst was four times too high, in a perfect layer that left its fragments no free site, and 3 more layers gave no value. The 10 chances that a precursor reacts at a collision were 4.2 decades off, too high in 8, which misses, and is no better than guessing one value for all (rev-vdW-DF2 was 4.0 decades off, too high in 8, and misses). About half of those references are our estimates from the dose that saturates a face, whereas the calculation is for its best site. The 12 chances that H₂ or CH₄ reacts at a collision with a metal were 1.6 decades off, too high in 12, which passes (rev-vdW-DF2 was 1.0 decades off, too high in 10, and passes). The 43 full layers' densities were 27% off, which misses. On metals the outcome was right for 42 of 43 molecules that react on heating, and 18 of 27 that leave whole, which misses. Another 5 of its slowest cases hadn't ended. No rate was checked for a precursor of Mo, Ru or Hf, on a native oxide, or for any precursor on a layer. The SiO₂ slab isn't in its lowest form. The values here count from the slab as it was prepared, unless they say otherwise.", "definitions": "Energies are electronic ones, in eV, with no zero-point term. A binding energy, a top and a reaction energy count from the surface and the molecule apart, and are negative where they lie lower. A reaction's top is its highest saddle, or what stands in for one, and its products may lie higher still. Its barrier is that top above the whole molecule's bound state, as it's given. No barrier was searched between that state and the gas or a path's start, so the desorption barrier is taken as the binding's size. A reaction's values are those of the site where its path was followed, and its product may lie lower at another. A table of the fastest reaction's rates takes each method's own fastest at each temperature. A star marks what is bound to the surface, and ·H a molecule or ligand that has taken up a hydrogen.", "rates": {"about": "Rates are by transition-state theory, from each named method's energies on r²SCAN+rVV10's structures, with a value for each temperature. The spread is the range of the methods' logarithms. rev-vdW-DF2 and optB88-vdW are close kin, so their agreement shows little. Gases are ideal, with their translation, rigid rotation, symmetry number and spin. Calculated vibrations are r²SCAN+rVV10's harmonic ones, of the whole molecule and of the surface's light atoms that it engages. A small imaginary one counts as real, and any under 50 cm⁻¹ is raised to that. Estimated vibrations come from a rule of ours, which turns a gas's rigid motions into soft vibrations and is fitted to calculated ones, so their prefactors are only typical ones. On 919 calculated states, most of them outside that fit, it misses the free energy's thermal part by 12% on average (about 13-fold in a rate at 280 °C), and by far more with bulky ligands, so it's shifted to match a like calculated state where there is one. Where H₂ meets a precursor's fragment, the estimate for a top or an added product is instead the median of the like calculated ones, which misses those by 7% on average. Every site is taken to cover 0.2 nm², to match the calculated one, to ignore its neighbours and to trap each molecule that strikes it while it's empty. Desorption follows from that by detailed balance. “At once” marks a constant over kT/h, about 10¹³ s⁻¹, where this theory fails and no spread is given. A reaction's rate is how fast an unreacted site is converted for good, if that were its only reaction. A product can fall back until its by-product leaves, or until a further step uses it up, which is assumed to take a second. Only the time that a site spends unreacted is counted, so a rate can exceed that step's. An H atom that splits off an arriving molecule on a metal is assumed not to return. The rate includes the wait for a molecule, so it can't exceed the collisions, and methods that all reach that limit may still differ on the barrier. Tunnelling, other conformers and a weakly bound molecule's free gliding are left out, so the spread isn't the whole error. These are single steps on an ideal face, and not rates of growth.", "celsius": [150, 250, 350], "pressures_Pa": {"precursor": 10, "co-reactant": 100}}, "surfaces": {"Mo(110)": {"is": "bare Mo(110)", "work_function_eV": {"r²SCAN+rVV10": 4.74}}, "SiO₂": {"is": "amorphous SiO₂ with 4.1 OH per nm²", "note": "This is one patch of 1.5 nm² of one glass, whose sites differ from each other and from other patches'. It has strained small rings, and hollows about 5 Å deep.", "slab's_band_edges_from_the_vacuum_eV": {"r²SCAN+rVV10": {"highest_filled": -8.15, "lowest_empty": -1.93}, "HSE06-D3(BJ)": {"highest_filled": -9.09, "lowest_empty": -1.75}}}}, "precursor_on_the_clean_surfaces": {"Mo(110)": {"cell": "1.12 nm², 64 atoms before the gas, 3×3 k-points and 510 eV", "doubts": ["Some of these results are doubtful; see the notes after them."], "whole_molecule": {"held_by": "3 bonds between its Mo and the face's Mo and 15 bonds between its C and the face's Mo", "shortest_distances_Å": {"its Mo to the face's Mo": 2.44, "its C to the face's Mo": 2.16}, "its_most_stretched_bond": "Mo–C, by 128%", "bader_charge_of_the_bound_molecule_e": -2.13, "binding_energy_eV": {"r²SCAN+rVV10": -4.48, "rev-vdW-DF2": -4.0, "optB88-vdW": -3.71, "spread": "0.77 eV (17%)"}, "vibrations": "calculated"}, "fastest_reaction_by_r²SCAN+rVV10_at_250_C": {"equation": "Mo(C₆H₆)₂ → C₁₂H₁₁Mo* + H*, by C–H scission", "doubts": ["Its top is the highest structure on the lowest way through all that DFT's search calculated, and may be no true saddle.", "Some of these results are doubtful; see the notes after them."], "sort": "scission of one of its C–H bonds", "lengths_at_its_top_Å": {"C–H, parting": 1.58}, "bader_charge_of_the_gas's_atoms_at_its_end_e": -2.71, "reaction_energy_eV": {"r²SCAN+rVV10": -4.9, "rev-vdW-DF2": -4.37, "optB88-vdW": -4.07, "spread": "0.83 eV (17%)"}, "vibrations": "calculated", "log10_prefactor_per_second_at_250_C": 13.2, "notes_on_the_results": {"doubts": ["An approximate top stands in for its transition state, so its rate is rough.", "On its path the molecule comes near its periodic image, so the values include that contact."]}}, "log10_rate_of_the_fastest_reaction_per_site_per_second": {"r²SCAN+rVV10": [4.2, 4.2, 4.1], "rev-vdW-DF2": [4.2, 4.2, 4.1], "optB88-vdW": [4.2, 4.2, 4.1], "spread": [0.0, 0.0, 0.0]}, "notes_on_the_results": {"doubts": ["The bound molecule comes within 2.0 Å of its periodic image, so its energy includes that contact.", "The bound molecule has a bond far longer than in the gas (Mo–C, by 128%), so it's only loosely called whole. Its binding, and the barriers that count from it, are those of a molecule that has already opened or partly come apart."]}}, "SiO₂": {"cell": "1.45 nm², 101 atoms before the gas, 1×1 k-points and 540 eV", "whole_molecule": {"held_by": "no bond or hydrogen bond, going by distances", "shortest_distances_Å": {"its Mo to the face's H": 2.81}, "bader_charge_of_the_bound_molecule_e": 0.11, "binding_energy_eV": {"r²SCAN+rVV10": -1.07, "rev-vdW-DF2": -0.94, "optB88-vdW": -1.21, "HSE06-D3(BJ)": -1.13, "ωB97M-V": -1.14, "spread": "0.27 eV (25%)"}, "vibrations": "calculated", "desorption": {"log10_prefactor_per_second_at_250_C": 16.7, "log10_rate_constant_per_second": {"r²SCAN+rVV10": [5.6, 7.7, 9.2], "rev-vdW-DF2": [7.2, 9.0, 10.2], "optB88-vdW": [4.0, 6.5, 8.1], "HSE06-D3(BJ)": [4.9, 7.2, 8.7], "ωB97M-V": [4.8, 7.1, 8.6], "spread": [3.2, 2.5, 2.1]}}}, "fastest_reaction_by_r²SCAN+rVV10_at_250_C": {"equation": "O–H* + Mo(C₆H₆)₂ → O–Mo(C₆H₆)(C₆H₆·H)*", "doubts": ["Some of these results are doubtful; see the notes after them."], "sort": "addition of the face's O–H to its C₆H₆ ligand and its Mo", "lengths_at_its_top_Å": {"O–H, parting": 3.29, "H–C, forming": 2.34, "Mo–O, forming": 2.79}, "bader_charge_of_the_gas's_atoms_at_its_end_e": 0.84, "reaction_energy_eV": {"r²SCAN+rVV10": -1.01, "rev-vdW-DF2": -0.96, "optB88-vdW": -1.34, "HSE06-D3(BJ)": -0.91, "ωB97M-V": -0.94, "spread": "0.43 eV (43%)"}, "vibrations": "calculated", "log10_prefactor_per_second_at_250_C": 12.3, "notes_on_the_results": {"doubts": ["By r²SCAN+rVV10 at 250 °C its product mostly falls back, so its rate rests on the assumed further step, and would be higher if that is quicker.", "Another proposed path, which might be lower, came to nothing in DFT.", "Its reaction energy is that of a lower form of the product, to which no way was calculated."]}}, "log10_rate_of_the_fastest_reaction_per_site_per_second": {"r²SCAN+rVV10": [-3.1, -5.2, -6.6], "rev-vdW-DF2": [-3.7, -5.7, -7.0], "optB88-vdW": [0.4, -2.0, -4.0], "HSE06-D3(BJ)": [-4.4, -6.2, -7.5], "ωB97M-V": [-4.0, -5.9, -7.2], "spread": [4.8, 4.2, 3.5]}, "other_reactions": [{"equation": "Mo(C₆H₆)₂ → Mo(C₆H₆)* + C₆H₆", "no_result": "DFT followed it, but its top, its product or its rate was unsound, so its values are left out. As calculated it wasn't clearly faster than those that are given, though it might be."}]}}, "co_reactant_on_the_clean_surface": {"Mo(110)": {"cell": "1.12 nm², 64 atoms before the gas, 3×3 k-points and 510 eV", "whole_molecule": {"held_by": "2 bonds between its H and the face's Mo", "shortest_distances_Å": {"its H to the face's Mo": 1.88}, "its_most_stretched_bond": "H–H, by 17%", "bader_charge_of_the_bound_molecule_e": -0.17, "binding_energy_eV": {"r²SCAN+rVV10": -0.5, "rev-vdW-DF2": -0.4, "optB88-vdW": -0.35, "spread": "0.15 eV (30%)"}, "vibrations": "calculated", "desorption": {"log10_prefactor_per_second_at_250_C": 14.5, "log10_rate_constant_per_second": {"r²SCAN+rVV10": [9.2, 10.2, 10.9], "rev-vdW-DF2": [10.3, 11.1, 11.7], "optB88-vdW": [10.9, 11.6, 12.1], "spread": [1.7, 1.4, 1.2]}}}, "fastest_reaction_by_r²SCAN+rVV10_at_250_C": {"equation": "H₂ → H* + H*", "sort": "scission of its H–H bond", "lengths_at_its_top_Å": {"H–H, parting": 1.06}, "bader_charge_of_the_gas's_atoms_at_its_end_e": -0.98, "barrier_eV": {"r²SCAN+rVV10": 0.05, "rev-vdW-DF2": 0.07, "optB88-vdW": 0.08, "spread": "0.03 eV"}, "top_eV": {"r²SCAN+rVV10": -0.45, "rev-vdW-DF2": -0.34, "optB88-vdW": -0.27, "spread": "0.18 eV (40%)"}, "reaction_energy_eV": {"r²SCAN+rVV10": -1.62, "rev-vdW-DF2": -1.41, "optB88-vdW": -1.33, "spread": "0.29 eV (18%)"}, "vibrations": "calculated"}, "log10_rate_of_the_fastest_reaction_per_site_per_second": {"r²SCAN+rVV10": [6.3, 6.2, 6.2], "rev-vdW-DF2": [6.3, 6.2, 6.1], "optB88-vdW": [6.2, 6.2, 6.1], "spread": [0.1, 0.0, 0.1]}}}, "co_reactant_on_what_the_precursor_leaves_at_250_C": {"SiO₂": {"the_fragment": "It's the product of O–H* + Mo(C₆H₆)₂ → O–Mo(C₆H₆)(C₆H₆·H)*. The fragment is taken as given. By r²SCAN+rVV10 at 250 °C and 10 Pa it forms at 10^-0.2 s⁻¹ for each site, and falls back at 10^5.0 s⁻¹. That first reaction has doubts of its own. ·H₂ marks a ligand that has taken up two hydrogens. An atom that is called the face's may be the fragment's.", "cell": "1.45 nm², 126 atoms before the gas, 1×1 k-points and 540 eV", "whole_molecule": {"held_by": "no bond or hydrogen bond, going by distances", "shortest_distances_Å": {"its H to the face's H": 2.26}, "bader_charge_of_the_bound_molecule_e": 0.0, "binding_energy_eV": {"r²SCAN+rVV10": -0.09, "rev-vdW-DF2": -0.09, "optB88-vdW": -0.11, "HSE06-D3(BJ)": -0.11, "ωB97M-V": -0.11, "spread": "0.02 eV"}, "vibrations": "calculated", "desorption": {"log10_rate_constant_per_second": {"r²SCAN+rVV10": ["at once", "at once", "at once"], "rev-vdW-DF2": ["at once", "at once", "at once"], "optB88-vdW": ["at once", "at once", 13.1], "HSE06-D3(BJ)": ["at once", "at once", 13.1], "ωB97M-V": ["at once", "at once", 13.1]}}}, "fastest_reaction_by_r²SCAN+rVV10_at_250_C": {"equation": "Mo(C₆H₆)(C₆H₆·H)* + H₂ → MoH(C₆H₆)(C₆H₆·H)* + H*, with that H on an atom that held the fragment, and then MoC₁₂H₁₄ leaves to the gas", "doubts": ["Some of these results are doubtful; see the notes after them."], "sort": "scission of its H–H bond across the fragment's bond to the face", "lengths_at_its_top_Å": {"H–H, parting": 0.75, "H–O, forming": 2.28, "Mo–H, forming": 2.45}, "barrier_eV": {"r²SCAN+rVV10": 0.69, "rev-vdW-DF2": 0.68, "optB88-vdW": 0.68, "HSE06-D3(BJ)": 0.66, "ωB97M-V": 0.68, "spread": "0.03 eV (4%)"}, "top_eV": {"r²SCAN+rVV10": 0.59, "rev-vdW-DF2": 0.6, "optB88-vdW": 0.57, "HSE06-D3(BJ)": 0.55, "ωB97M-V": 0.57, "spread": "0.05 eV (8%)"}, "reaction_energy_with_the_by_product_in_the_gas_eV": {"r²SCAN+rVV10": 1.17, "rev-vdW-DF2": 1.15, "optB88-vdW": 1.54, "HSE06-D3(BJ)": 1.14, "ωB97M-V": 1.25, "spread": "0.40 eV (34%)"}, "desorption_barrier_of_the_by_product_eV": {"r²SCAN+rVV10": 1.28, "rev-vdW-DF2": 1.19, "optB88-vdW": 1.52, "HSE06-D3(BJ)": 1.42, "ωB97M-V": 1.37, "spread": "0.33 eV (26%)"}, "vibrations": "calculated and estimated", "log10_prefactor_per_second_at_250_C": 11.7, "notes_on_the_results": {"doubts": ["Its by-product was taken away and the rest relaxed. A short scan of any bond that held it met nothing harder than the reaction itself, but no saddle was searched for, so the rate is an upper limit.", "A path with a saddle 0.29 eV lower was passed over, for its poorer product or its other stages."]}}, "log10_rate_of_the_fastest_reaction_per_site_per_second": {"r²SCAN+rVV10": [-4.4, -2.1, -0.9], "rev-vdW-DF2": [-4.2, -2.1, -1.0], "optB88-vdW": [-8.2, -5.2, -2.9], "HSE06-D3(BJ)": [-4.1, -1.8, -0.6], "ωB97M-V": [-5.3, -2.5, -0.9], "spread": [4.1, 3.4, 2.3]}, "other_reactions": [{"equation": "Mo(C₆H₆)(C₆H₆·H)* + H₂ → Mo(C₆H₆·H)(H₂)* + C₆H₆, with further changes of bonds, with the co-reactant's H–H bond parted", "doubts": ["Some of these results are doubtful; see the notes after them."], "r²SCAN+rVV10": {"top_eV": 1.06, "reaction_energy_with_the_by_product_in_the_gas_eV": 1.17}, "notes_on_the_results": {"doubts": ["Its top is a constrained structure, and no saddle.", "Bonds other than its own changed too, and the energies include that."]}}, {"equation": "Mo(C₆H₆)(C₆H₆·H)* + H₂ → MoH(C₆H₆)* + C₆H₆·H₂", "doubts": ["Some of these results are doubtful; see the notes after them."], "r²SCAN+rVV10": {"top_eV": 0.84, "reaction_energy_with_the_by_product_in_the_gas_eV": 1.67}, "notes_on_the_results": {"doubts": ["One of its bonds parts where no saddle was located, so its saddle is that of another stage."]}}]}}, "comparison": {"about": "These are calculated steps on ideal slabs, and no forecast of whether or where a film grows, even where the methods agree. A rule that we built on such steps called 22 of 50 published cases of selective deposition rightly (44%), where always saying “no selectivity” gets 25. What follows comes from the same states as the rates above. The precursor's uptake is how often an empty site gains it for at least a second. Where the bound molecule stays that long, every collision is assumed to count, less any that a calculated saddle before that state turns back. Otherwise it's the collisions times the chance of its likeliest reaction that leaves its central atom there. It has a range where a product can fall back or carry that atom off, or where the whole molecule, if it ignored its neighbours, would fill most sites but leaves within a second, as the further step that uses that state up takes a second or no time. Where r²SCAN+rVV10 has a by-product leave within that second, its calculated exit is the further step, and gives no range.", "log10_of_the_precursor's_uptake_on_Mo(110)_over_that_on_SiO₂": {"r²SCAN+rVV10": ["4.4 to 7.3", "4.4 to 9.4", "4.4 to 10.7"], "rev-vdW-DF2": ["4.5 to 7.9", "4.5 to 9.8", "4.4 to 11.1"], "optB88-vdW": ["0.0 to 3.4", "0.5 to 6.2", "1.0 to 8.1"], "spread": [4.5, 4.0, 3.4]}, "at_250_C": "By r²SCAN+rVV10, on Mo(110) the precursor binds by 4.5 eV and stays, and is assumed to be taken up at every collision, which is an upper limit, as any barrier on its way in is left out. On Mo(110) its bound state already has a bond far longer than in the gas, and so is partly reacted. On SiO₂ the precursor is taken up by reacting (O–H* + Mo(C₆H₆)₂ → O–Mo(C₆H₆)(C₆H₆·H)*), at about 10^-5 s⁻¹, or at about 10^0 s⁻¹ if that product, which can fall back, is used up at once. On SiO₂ that reaction may have an easier way than the one that is given, so the rate may be too low. Its calculated uptake is at least tenfold faster on Mo(110) by r²SCAN+rVV10 and rev-vdW-DF2, but left undecided between the two by optB88-vdW."}}